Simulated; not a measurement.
{"formula": "Sr2Ca2Sb2S", "space_group": "I4/mmm", "property": "dielectric response", "method": {"name": "r²SCAN perturbation theory for the field, and r²SCAN+rVV10 finite displacements for the vibrations, at 0 K", "program": "dft", "known_error": "In our tests against measurements, in r²SCAN, electronic permittivities of main-group and closed-shell compounds were typically 4% too high (65 crystals), and static ones from 20 to 40 were 16% off (20, mostly measured at room temperature)."}, "notes": ["In our tests on crystals that have gaps under 1.5 eV and no Pb or Bi, the electronic permittivity was up to 40% off.", "The indices and the reflectance, at normal incidence, hold well below the gap and above the vibrations, and the polarisability is by Clausius and Mossotti's relation. A single permittivity is a mean over directions, and the single index and the reflectance follow from the mean electronic permittivity. The principal indices are listed lowest first, and the birefringence is their spread.", "Tensors have x along a and y in the plane of a and b, and a Born tensor is that of the atom at its site's listed position, with a row for each direction of the field.", "The listed frequencies are harmonic, at Γ and transverse, with each degenerate set given once. Stability away from Γ wasn't calculated.", "The values leave out spin–orbit coupling.", "The remaining notes are on the crystal's structure and ground state.", "Without spin–orbit coupling, a narrow gap in r²SCAN+rVV10 of a compound of Sb, Te, Hg or Tl can be too wide as well as too narrow.", "With spin–orbit coupling a gap in r²SCAN+rVV10 is usually too narrow, so it needn't be nearer the real one than the gap without."], "caution": "Some of these results are doubtful; see the notes after them.", "structure": {"cell": {"a": 5.161, "c": 17.11}, "sites": [["Sr", "4e", 0, 0, 0.1751], ["Ca", "4c", 0, 0.5, 0], ["Sb", "4e", 0, 0, 0.3691], ["S", "2a", 0, 0, 0]], "relaxed_in": "r²SCAN+rVV10", "starting_structure": "a calculated one from the Alexandria database"}, "values": {"static_permittivity": 26.3, "electronic_permittivity": 7.97, "ionic_permittivity": 18.3, "refractive_index": 2.82, "principal_refractive_indices": [2.739, 2.864, 2.864], "birefringence": 0.125, "reflectance_below_the_gap": 0.227, "electronic_polarisability_Å3_per_formula_unit": 38.0, "static_permittivity_tensor": [[32.1, 0, 0], [0, 32.1, 0], [0, 0, 14.7]], "electronic_permittivity_tensor": [[8.2, 0, 0], [0, 8.2, 0], [0, 0, 7.5]], "born_charges_e": [{"site": "Sr", "mean": 2.43, "tensor": [[2.43, 0, 0], [0, 2.43, 0], [0, 0, 2.42]]}, {"site": "Ca", "mean": 2.3, "tensor": [[2.79, 0, 0], [0, 2.18, 0], [0, 0, 1.93]]}, {"site": "Sb", "mean": -3.25, "tensor": [[-3.32, 0, 0], [0, -3.32, 0], [0, 0, -3.13]]}, {"site": "S", "mean": -2.95, "tensor": [[-3.19, 0, 0], [0, -3.19, 0], [0, 0, -2.46]]}], "infrared_active_frequencies_cm-1": [51, 99, 122, 145, 166, 193, 419], "permittivity_that_each_adds": [11.0, 3.99, 1.77, 0.64, 0.15, 0.48, 0.31], "other_optical_frequencies_cm-1": [67, 69, 94, 112, 137], "highest_polar_longitudinal_frequency_cm-1": 432}, "ground_state": {"method": "r²SCAN+rVV10", "program": "dft", "energy_above_hull_meV_per_atom": 22, "magnetic_order": "none"}, "notes_on_the_results": {"notes": ["The least direct gap is only 1.43 eV in r²SCAN+rVV10, whose gaps are usually too narrow, so the electronic permittivity and the figures that grow with it may be too large. In our tests r²SCAN's ε∞ was 7% above measurement in GaAs, but 29% in Cu₂O, whose band edge has d states.", "Of the 18.3 that the ions add to the mean permittivity, 11.0 comes from the vibration at 51 cm⁻¹ (kinetic energy 66% Sr and 28% Sb), 3.99 from that at 99 cm⁻¹ (73% Ca and 23% Sb) and 1.77 from that at 122 cm⁻¹ (54% Sb, 27% Sr and 17% Ca). The polar vibrations' mean frequency, weighted by what each adds and taken over inverse squares, is 62 cm⁻¹.", "The lowest optical vibration's kinetic energy is 66% Sr and 28% Sb, and the highest one's 53% S and 47% Ca.", "The structure's symmetry forbids piezoelectricity."]}, "run_times": {"this_property": ["r²SCAN+rVV10 finite-difference Γ-point phonons with their ground state (7 atoms, 100 k-points): 17 s on 16 vCPUs (AMD EPYC).", "r²SCAN DFPT permittivity and Born charges with their ground state (7 atoms, 100 k-points, further k-points of its own for the field's response): 29 s on 16 vCPUs (Intel Xeon).", "Together these used 12 vCPU-minutes."]}}